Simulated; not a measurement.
{"formula": "Rb2NaScSb2", "space_group": "Ibam", "property": "Bader charges", "method": {"name": "r²SCAN+rVV10, with Bader's analysis of the density", "program": "our DFT code", "known_error": "In our tests on over 100 crystals, our DFT code's and VASP's mean charges of an element differed by 0.01 e in the median, and by about 0.3 e at most, in perchlorates, where our DFT code's match a calculation with all the electrons."}, "notes": ["A Bader charge is not an oxidation state: in a salt it's usually smaller, and in an alloy it also counts how the atoms share the space.", "Our own script averages the atoms' charges, and gives any maximum of the density on a bond between two like atoms of a non-metal or metalloid to those atoms.", "The values leave out spin–orbit coupling.", "The remaining notes are on the crystal's structure and ground state.", "The gap in r²SCAN+rVV10 is typically 20 to 30% too narrow, by our tests."], "structure": {"cell": {"a": 7.317, "b": 16.482, "c": 7.222}, "sites": [["Rb", "8j", 0.2208, 0.1766, 0], ["Na", "4a", 0, 0, 0.25], ["Sc", "4b", 0.5, 0, 0.25], ["Sb", "8j", 0.2167, 0.4038, 0]], "relaxed_in": "r²SCAN+rVV10", "starting_structure": "a calculated one from the Alexandria database"}, "values": {"mean_charges_e": {"Rb": 0.73, "Na": 0.79, "Sc": 1.55, "Sb": -1.9}, "mean_basin_volumes_Å3": {"Rb": 33.1, "Na": 10.8, "Sc": 14.1, "Sb": 62.9}}, "ground_state": {"method": "r²SCAN+rVV10", "program": "our DFT code", "energy_above_hull_meV_per_atom": 0, "magnetic_order": "none"}, "run_times": {"this_property": ["Our DFT code, r²SCAN+rVV10 single point with Bader charges (12 atoms, 96 k-points): 56 s on 4 vCPUs (Intel Xeon)."]}}